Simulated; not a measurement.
{"formula": "Ti4GaAsN2", "space_group": "P-6m2", "property": "optical response and colour of a metal", "method": {"name": "r²SCAN", "program": "dft", "known_error": "In our tests on 21 metals, its reflectance near 633 nm missed the measured one by 4 percentage points in the median, but by 19 to 28 in copper, TiN and AuAl₂, and in an earlier test by 38 in VN."}, "notes": ["The spectrum is that of independent particles, without local fields or spin–orbit coupling. The free electrons' damping isn't calculated, but taken as 0.1 eV. The transitions between bands are smeared by 0.1 eV, and their lifetimes, which would smooth peaks and dips, are left out.", "A reflectance is a flat surface's at normal incidence, and the colour is that of its mirror reflection in daylight. They and ε are means over polarisations. The film is free-standing and has that mean ε, and the sunlight is AM1.5G. The sphere is far smaller than the wavelength, and a value for a range is a mean over photon energy.", "The lowest plasmon is taken as the first energy at which ε₁ rises through zero with an ε₂ under 2, or under 5 if that zero is sharp. The strongest peak of energy loss can lie far higher. Over 8 eV ε₁ often grazes zero, so the plasmon can be many eV wide, and another zero could have counted. Its energy hasn't been tested against measurement."], "values": {"unscreened_plasma_energy_of_free_electrons_eV": 2.79, "least_unscreened_plasma_energy_over_polarisations_eV": 2.49, "polarisation_of_plasmon_and_onset": "across c", "lowest_plasmon_eV": 16.22, "interband_onset_eV": null, "reflectance_percent": {"450 nm": 53, "550 nm": 55, "633 nm": 53, "650 nm": 53}, "permittivity_at_633_nm": {"ε1": 5.1, "ε2": 23}, "interband_ε2": {"0.5 eV": 74, "0.75 eV": 50, "1 eV": 36, "1.25 eV": 28, "1.5 eV": 25, "2 eV": 24, "3 eV": 13, "5 eV": 10}, "colour_CIELAB": {"L*": 79, "a*": -2, "b*": 2, "C*": 3}, "sunlight_absorbed_by_an_opaque_piece_percent": 43, "daylight_through_a_10_nm_film_percent": 20, "width_of_hyperbolic_range_eV": 0.0, "absorption_of_a_small_sphere_in_water_um2_per_um3": {"400 to 700 nm": 14, "700 to 1350 nm": 5.2}, "mean_interband_ε2_from_800_to_2500_nm": 40}, "structure": {"cell": {"a": 3.1, "c": 12.412}, "sites": [["Ti", "2g", 0, 0, 0.3513], ["Ti", "2h", "1/3", "2/3", 0.1722], ["Ga", "1a", 0, 0, 0], ["As", "1d", "1/3", "2/3", 0.5], ["N", "2i", "2/3", "1/3", 0.2596]], "relaxed_in": "r²SCAN", "starting_structure": "a calculated one from the Open Quantum Materials Database"}, "ground_state": {"method": "r²SCAN", "program": "dft", "energy_above_hull_meV_per_atom": 69, "magnetic_order": "none"}, "notes_on_the_results": {"notes": ["The free electrons' plasma energy is 2.79 eV (2.9 across c and 2.5 along c). The plasmon is given for light polarised across c, where the crystal conducts best. That polarisation's ε₁ first rises through zero at 1.23 eV, but with an ε₂ of 27 that is too damped to count as a plasmon. The lowest zero that is sharp, or has little loss, is the plasmon at 16.22 eV.", "Up to 8 eV, the mean ε₂ of the transitions between bands has local peaks of 11 at 5.2 eV and 8.0 at 7.4 eV. For light polarised across c, the ε₂ of the transitions between bands is already over 1 at 0.3 eV, the lowest energy that is looked at, so no onset is given. A clear window, in which it stays under 1 just above the plasmon, is looked for only where the plasmon lies under 5 eV.", "The absorption of a small sphere of it in water has no strong, clear peak between 0.5 and 5 eV, but rises to 42 μm² per μm³ by 5 eV. The sphere's plasmon needs ε₁ near −3.5 and a small ε₂.", "From 0.47 eV to 1.22 eV, ε₁ is negative for one polarisation and positive for another, and that is the widest of several such stretches. But to count as hyperbolic it has to be larger in size than ε₂ in both, and no such range is 0.05 eV wide. Within that stretch it comes nearest at 0.82 eV, where ε is −10 + 46i across c and 11 + 48i along c."]}, "run_times": {"this_property": ["r²SCAN single point with independent-particle optics (8 atoms, 784 k-points, 98 bands, k·p interpolation between the k-points): 66 s on 4 vCPUs (AMD EPYC)."]}}